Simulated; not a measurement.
{"formula": "TiPdPtAu", "space_group": "I-4m2", "property": "phonon-limited electrical resistivity", "method": {"name": "Harmonic phonons and their coupling to the electrons by linear response in PBEsol, with spin–orbit coupling, and then the Boltzmann equation, whose result our own script scales to the converged plasma energy", "program": "dft", "known_error": "In our tests on 16 heavy metals it gave 0.6 to 1.3 times the measured resistivities, and typically 0.85 times."}, "notes": ["Pd and Pt are ordered here on sites with like surroundings, over which a real sample may mix them at random. The resistivity is the ordered model's. Scattering by disorder is left out, and can far outweigh the phonons', so the disordered alloy's may be many times higher.", "The mesh of phonons stands for a supercell 11 Å wide. The electrons' smearing of 0.4 eV, with which the phonons were calculated, can hide a weak charge-density wave. For the sums over the Fermi surface, the phonons and their coupling were interpolated onto a much denser mesh.", "The resistivity that is given without an axis is the inverse of the conductivity's mean over directions, the mean free path is a mean too, and the plasma energy a root mean square.", "In our tests on 19 superconductors, which were without spin–orbit coupling, λ in PBEsol missed the value inferred from experiment by a factor of 1.4 on average.", "It's in PBEsol since we don't run r²SCAN's linear response with spin–orbit coupling."], "caution": "Some of these results are doubtful; see the notes after them.", "values": {"resistivity_300K_microohm_cm": 11, "resistivity_by_axis_300K_microohm_cm": {"a": 14, "c": 7.7}, "resistivity_rise_300K_percent_per_K": 0.37, "resistivity_77K_microohm_cm": 1.6, "resistivity_of_8nm_wire_along_best_of_three_axes_300K_microohm_cm": 18, "current_weighted_mean_free_path_300K_nm": 14, "drude_lifetime_300K_fs": 26, "electronic_thermal_conductivity_by_wiedemann_franz_300K_W_per_m_K": 66, "plasma_energy_eV": 4.1, "plasma_energy_by_axis_eV": {"a": 3.7, "c": 4.8}, "root_mean_square_fermi_speed_1e6_m_per_s": 0.51, "states_of_both_spins_at_fermi_level_per_eV_per_atom": 0.38, "electron_phonon_coupling_lambda": 0.16, "transport_electron_phonon_coupling": 0.17, "phonon_energy_below_which_half_of_the_transport_coupling_lies_meV": 19, "phonon_energy_below_which_half_of_the_resistivity_at_77K_lies_meV": 15}, "structure": {"cell": {"a": 3.976, "c": 7.84}, "sites": [["Ti", "2a", 0, 0, 0], ["Pd", "2c", 0, 0.5, 0.25], ["Pt", "2d", 0, 0.5, 0.75], ["Au", "2b", 0, 0, 0.5]], "relaxed_in": "r²SCAN", "starting_structure": "a calculated one from the Alexandria database"}, "ground_state": {"method": "r²SCAN", "program": "dft", "energy_above_hull_meV_per_atom": 6, "magnetic_order": "none"}, "notes_on_the_results": {"notes": ["The values aren't for the structure given, but for the one to which it relaxes again in PBEsol without spin–orbit coupling, where its volume is 2.0% smaller.", "In μΩ cm, the resistivity is 1207 times the transport coupling, λ_tr, over the square of the plasma energy in eV, times 0.95 for how fully 300 K excites the phonons, and times 0.97 for the rest: the current favours the states that scatter least, and the bands change within kT of the Fermi level. The rise with temperature and the value at 77 K are by Ziman's formula, which at 77 K lay 10 to 80% above the full Boltzmann equation in our tests.", "The wire is a square one along c, the best of three directions at right angles, whose walls scatter every electron diffusely. Wires in other directions may differ: in our two tests on cubic metals, they gave up to 7% more in NiAl, and about twice as much in ReO₃.", "The mean free path isn't scaled to the converged plasma energy, and its convergence with the mesh for the Fermi surface wasn't checked. With an eighth of the points on the mesh for the Fermi surface, the resistivity comes out within 1%, and the wire's differs by under 1%. The full mesh's density of states is within 3% of the converged one. The phonons' own mesh wasn't refined. At q = (0.5, 0, 0.5) in the reciprocal axes of the cell that is given, where a distortion would double the primitive cell, the phonons are merely interpolated, so an instability there could be missed."]}, "run_times": {"this_property": ["PBEsol single point (4 atoms, 128 k-points): 6 s on 4 vCPUs (Intel Xeon).", "PBEsol relaxation, 2 runs (4 atoms, 5 steps): 11 s (600 k-points) and 40 s (3,456 k-points) on 4 vCPUs (Intel Xeon).", "PBEsol+SOC DFPT electron–phonon coupling with its ground state, Boltzmann resistivity and Eliashberg equations (4 atoms, 432 k-points, 16-point q-mesh, 8,192-point fine k- and q-mesh): 4.2 h on 60 vCPUs (Intel Xeon).", "Together these used 251 vCPU-hours."]}}